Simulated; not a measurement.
{"subject": "Segregation of Cl in place of Si to the coincidence interface of tetragonal MoSi2(110) with Ru(0001)", "series": ["Guests in place of Si at the coincidence interface of tetragonal MoSi2(110) with Ru(0001), in which the guest changes", "Cl in place of Si at the interfaces of MoSi2 (C11b), in which the other material or the faces that meet changes"], "method": "Plane-wave PAW r²SCAN, at a cutoff of 450 eV, with no spin–orbit coupling, zero-point energy or entropy. The periodic cell has 202 sites and one guest for every 1.24 nm² of the interface, 11.9 Å from its images. Its size is fixed, and its second interface, whose atoms are held, is 13.5 Å away across the MoSi2. The learned potential PET-MAD proposed forms at the interface from 116 starts. r²SCAN relaxed 7 of those forms, mostly the likeliest to be lowest. The perfect crystal, in a cell of 81 sites, was searched likewise. Throughout, the perfect crystal included, the guest replaces one Si atom. It may prefer another sort of site, which isn't compared here. A guest beside a vacancy wasn't tried, and a large one may lie lower there. Nor was it tried on the sites of the Ru or inside that, where it may lie lower. Relaxations ran to 0.015 eV/Å, looser than the program's default, on 4 k-points with a Gaussian smearing of 0.25 eV. Each energy is a single point on 21 k-points, at a smearing of 0.15 eV, with a search for lower electronic states, extrapolated to no smearing. In those the program solves a few k-points and interpolates to the rest, which isn't its default, and the search's trials take a coarser mesh. The other cells' meshes are about as dense. The other methods are such single points on r²SCAN's lowest structures, scaled to their own volume of MoSi2: PBEsol (390 eV, lengths × 0.9978) and RPBE (390 eV, lengths × 1.0101). Neighbours are an element's atoms up to 1.25 times as far as its nearest. A segregation energy is a form's energy less that of the guest's lowest form in the perfect crystal, so a negative one means that the interface binds it. The perfect crystal's lowest form was also relaxed in r²SCAN in a cell of 432 sites. That changes its lowest energy by +0.02 eV in r²SCAN, +0.01 eV in PBEsol and +0.02 eV in RPBE, and the segregation energies count from there. Whether the guest would dissolve or precipitate isn't tested.", "known_errors": "In our tests on 6 cases at interfaces, twice the area moved the lowest segregation energy by 0.04 eV on average (8% of the mean size, and at most 0.11 eV), and the change in the work of separation by 0.07 eV on average (8% of the mean size, and at most 0.18 eV). Harder searches on other potentials found a form over 0.05 eV lower, in the bulk or at the interface, in none of 20 random cases, and on the faces in 4 of 20. None of those tests had a compound wire or SiO2. In MoSi2 and WSi2 a defect's energy can converge slowly with the cell's size. So a weak binding's sign may differ at a lower coverage. ", "lab_check": "Too few measurements could be compared to pass or fail our segregation energies at interfaces. Against the only one, a loosely measured enthalpy at Al's interface with Al₂O₃, r²SCAN bound the guest too weakly, by 57% of the measured size.", "clean_interface": {"method": "r²SCAN", "surface_cells_of_wire_and_partner": [7, 19], "angle_between_their_shortest_lattice_vectors_deg": 4.2, "wire_strain_percent": 0, "partner_principal_strains_percent": [1.6, 1.3], "wire_thickness_A": 13.5, "partner_thickness_A": 8.6, "wire_atoms_in_a_full_layer": 21, "wire_atoms_added_at_the_interface": 0, "wires_outer_layers": [{"atoms": 21, "spacing_from_the_partners_first_layer_A": 2.22}], "pairs_across_the_interface": {"Mo-Ru": {"shortest_A": 2.49, "within_3.6_A": {"pairs_per_nm2": 21.8, "mean_A": 2.98}}, "Si-Ru": {"shortest_A": 2.32, "within_3.08_A": {"pairs_per_nm2": 26.6, "mean_A": 2.64}}}, "work_of_separation_J_m2": 4.24, "work_of_parting_one_layer_within_the_wire_J_m2": 3.73, "found_by": "learned potentials' searches over translations and the number of the wire's formula units, with the lowest forms relaxed in r²SCAN. The orientation and termination were chosen, and the interface was kept sharp."}, "in_the_perfect_crystal": [{"form": "in place of Si", "r²SCAN": {"site_without_the_guest": {"neighbours": "9 Si at a mean 2.88 Å and 5 Mo at a mean 2.60 Å", "Voronoi_volume_A3": 13.4}, "guest_to_neighbours_A": {"Mo": [2.45, 2.73, 2.73, 2.73, 2.73], "Si": [2.66, 2.66, 2.66, 2.66, 2.79, 3.2, 3.2, 3.2, 3.21]}, "guest_Voronoi_volume_A3": 14.3, "largest_move_of_the_host_A": 0.12, "guest_Bader_charge_e": -0.69}}], "at_the_interface": [{"form": "in place of Si, 1.3 Å from the plane", "such_places_per_nm2": 0.81, "r²SCAN": {"site_without_the_guest": {"neighbours": "1 Ru at a mean 2.40 Å, 6 Si at a mean 2.76 Å and 4 Mo at a mean 2.57 Å", "Voronoi_volume_A3": 13.2}, "guest_to_neighbours_A": {"Ru": [2.32], "Mo": [2.56, 2.58, 2.63, 2.77], "Si": [2.76, 2.77, 2.77, 2.8, 3.24, 3.25]}, "guest_Voronoi_volume_A3": 14.6, "largest_move_of_the_host_A": 0.17, "guest_Bader_charge_e": -0.67, "segregation_energy_eV": -1.73}}, {"form": "in place of Si, 1.2 Å from the plane", "such_places_per_nm2": 0.81, "r²SCAN": {"site_without_the_guest": {"neighbours": "1 Ru at a mean 2.36 Å, 6 Si at a mean 2.78 Å and 4 Mo at a mean 2.60 Å", "Voronoi_volume_A3": 13.4}, "guest_to_neighbours_A": {"Ru": [2.39], "Mo": [2.53, 2.56, 2.57, 2.69], "Si": [2.74, 2.74, 2.76, 2.84, 3.16, 3.22]}, "guest_Voronoi_volume_A3": 14.4, "largest_move_of_the_host_A": 0.22, "guest_Bader_charge_e": -0.68, "segregation_energy_eV": -1.45}}, {"form": "in place of Si, 1.2 Å from the plane", "such_places_per_nm2": 0.81, "r²SCAN": {"site_without_the_guest": {"neighbours": "1 Ru at a mean 2.35 Å, 4 Mo at a mean 2.59 Å and 5 Si at a mean 2.69 Å", "Voronoi_volume_A3": 13.2}, "guest_to_neighbours_A": {"Ru": [2.33], "Mo": [2.52, 2.52, 2.65, 2.82], "Si": [2.7, 2.74, 2.77, 2.77, 3.24, 3.27]}, "guest_Voronoi_volume_A3": 14.3, "largest_move_of_the_host_A": 0.24, "guest_Bader_charge_e": -0.67, "segregation_energy_eV": -1.31}}, {"form": "in place of Si, 1.2 Å from the plane", "such_places_per_nm2": 0.81, "r²SCAN": {"site_without_the_guest": {"neighbours": "1 Ru at a mean 2.32 Å, 4 Mo at a mean 2.60 Å and 5 Si at a mean 2.70 Å", "Voronoi_volume_A3": 13.3}, "guest_to_neighbours_A": {"Ru": [2.35], "Mo": [2.52, 2.59, 2.64, 2.69], "Si": [2.74, 2.76, 2.77, 2.8, 3.21, 3.23]}, "guest_Voronoi_volume_A3": 14.4, "largest_move_of_the_host_A": 0.28, "guest_Bader_charge_e": -0.68, "segregation_energy_eV": -1.3}}, {"form": "in place of Si, 1.0 Å from the plane", "such_places_per_nm2": 0.81, "r²SCAN": {"site_without_the_guest": {"neighbours": "3 Ru at a mean 2.72 Å, 4 Si at a mean 2.60 Å and 4 Mo at a mean 2.65 Å", "Voronoi_volume_A3": 13.4}, "guest_to_neighbours_A": {"Ru": [2.33], "Mo": [2.47, 2.57, 2.64, 2.9], "Si": [2.65, 2.67, 2.76, 2.8, 3.28, 3.3]}, "guest_Voronoi_volume_A3": 14.1, "largest_move_of_the_host_A": 0.26, "guest_Bader_charge_e": -0.66, "segregation_energy_eV": -0.91}}, {"form": "in place of Si, 1.0 Å from the plane (the roomiest site)", "such_places_per_nm2": 0.81, "r²SCAN": {"site_without_the_guest": {"neighbours": "3 Ru at a mean 2.71 Å, 4 Si at a mean 2.63 Å and 4 Mo at a mean 2.66 Å", "Voronoi_volume_A3": 13.6}, "guest_to_neighbours_A": {"Ru": [2.4], "Mo": [2.54, 2.58, 2.61, 2.64], "Si": [2.7, 2.74, 2.75, 2.79, 3.23, 3.23]}, "guest_Voronoi_volume_A3": 14.2, "largest_move_of_the_host_A": 0.28, "guest_Bader_charge_e": -0.66, "segregation_energy_eV": -0.87}}, {"form": "in place of Si, 1.0 Å from the plane (the tightest site)", "such_places_per_nm2": 0.81, "r²SCAN": {"site_without_the_guest": {"neighbours": "3 Ru at a mean 2.55 Å, 4 Mo at a mean 2.61 Å and 6 Si at a mean 2.88 Å", "Voronoi_volume_A3": 13.1}, "guest_off_that_site_A": 0.33, "guest_to_neighbours_A": {"Mo": [2.42, 2.44, 2.49, 2.61], "Si": [2.65, 2.73, 2.83, 2.88, 3.09, 3.12], "Ru": [2.73, 2.97, 3.02]}, "guest_Voronoi_volume_A3": 13.8, "largest_move_of_the_host_A": 0.21, "guest_Bader_charge_e": -0.68, "segregation_energy_eV": -0.37}}], "lowest_form": {"segregation_energy_eV": {"r²SCAN": -1.73, "PBEsol": -1.44, "RPBE": -1.39}, "agreement": "The methods agree on the sign. In r²SCAN, PBEsol and RPBE the interface binds the guest. They span 0.34 eV, or 20% of the largest."}, "cohesion": {"method": "The cell is parted between its two materials by 13 Å of vacuum, with a dipole correction, and relaxed. The change in the work of separation is the guest's energy on the faces less that in its lowest form at the interface (Rice and Wang's measure), so a positive one strengthens it and a negative one embrittles it. This is ideal brittle parting, with no plasticity, and it matters only as far as the guest gathers there. r²SCAN relaxed 2 of the potential's forms on the faces. The two materials stay joined at the cell's second interface.", "lab_check": "This sort missed its lab check, of the sign of a guest's effect on adhesion. With the guest in the lowest form that counted on either face, r²SCAN (in some cases r²SCAN+rVV10) had the right sign in 12 of 13 cases where it lowers a measured adhesion, and in 6 of 11 where it raises one (3 of 11 before we found values on oxides' faces unsound, and stopped counting them). With the guest kept on the wire's face those were 9 of 13 and 9 of 11. Most of the measurements are loose, and a bare face can be far more reactive than a real one.", "with_the_guest_on_the_face_of_the_wire": {"form": "1.8 Å beyond the outermost plane of the face of MoSi2, with one Si site left empty 2.3 Å away", "r²SCAN": {"site_without_the_guest": {"neighbours": "4 Si at a mean 2.61 Å and 4 Mo at a mean 2.61 Å"}, "guest_off_that_site_A": 2.3, "guest_to_neighbours_A": {"Si": [2.31], "Mo": [2.65, 3.21]}, "largest_move_of_the_host_A": 0.16, "guest_Bader_charge_e": -0.71, "change_in_work_function_eV": 0.15, "segregation_energy_eV": -5.04}, "change_in_work_of_separation_eV_per_guest": {"r²SCAN": -3.31, "PBEsol": -2.75, "RPBE": -3.34}, "at_this_coverage": {"r²SCAN": {"J_m2": -0.43, "percent_of_the_clean_work": -10.1}}, "agreement": "The methods agree on the sign. In r²SCAN, PBEsol and RPBE it lowers the work of this parting, which isn't the easiest. They span 0.59 eV, or 18% of the largest."}, "with_the_guest_on_the_face_of_the_other_material": {"form": "1.9 Å beyond the outermost plane of the face of Ru, with one Si site left empty on the other face", "r²SCAN": {"site_without_the_guest": {"neighbours": "4 Si at a mean 2.61 Å and 4 Mo at a mean 2.61 Å"}, "guest_to_neighbours_A": {"Ru": [2.48, 2.49, 2.49]}, "largest_move_of_the_host_A": 0.08, "guest_Bader_charge_e": -0.5, "change_in_work_function_eV": -0.01, "segregation_energy_eV": -5.29}, "change_in_work_of_separation_eV_per_guest": {"r²SCAN": -3.56, "PBEsol": -3.05, "RPBE": -3.47}, "at_this_coverage": {"r²SCAN": {"J_m2": -0.46, "percent_of_the_clean_work": -10.9}}, "agreement": "The methods agree on the sign. In r²SCAN, PBEsol and RPBE it lowers the work of separation of the interface. They span 0.51 eV, or 14% of the largest."}, "notes_on_the_results": {"doubts": ["The clean MoSi2 parts more easily within itself, so this isn't where the joint would break, and its own atoms may also gain by staying on the other face."]}}, "structure": {"about": "The lowest form at the interface, relaxed in r²SCAN, in Å, from the guest outwards. The interface is normal to z.", "cell": [[11.283, 3.918, 0.0], [2.226, 11.755, 0.0], [-0.141, 0.486, 22.089]], "atoms": "Cl 0.00 0.00 0.00; Ru -0.09 -0.02 2.32; Mo 2.20 1.31 -0.16; Mo -0.05 -2.58 -0.13; Mo -2.30 1.28 -0.14; Si 2.34 -1.46 0.07; Mo -1.22 -0.69 -2.39; Si -0.02 2.77 0.08; Si 1.11 0.65 -2.45; Si -2.45 -1.35 0.02; Si 1.07 -1.98 -2.33; Si -1.19 1.93 -2.33; Ru 2.63 -0.26 2.17; Ru 1.43 2.26 2.21; Ru -1.26 2.44 2.18; Ru 1.13 -2.51 2.22; Ru -1.64 -2.26 2.17; Ru -2.82 0.16 2.22; Mo 3.34 -0.69 -2.32; Mo 1.06 3.25 -2.34; Si -1.17 -3.27 -2.33; Si -3.44 0.63 -2.33; Si 4.35 0.07 -0.06; Si -2.30 3.79 -0.04; Si 2.17 3.88 0.08; Si -2.26 -3.88 -0.03; Si 3.31 1.94 -2.35; Si 2.22 -3.92 0.07; Si -4.56 -0.05 0.07; Ru 1.23 -0.91 4.30; Ru 0.01 1.57 4.30; Si -3.46 -1.99 -2.32; Si -0.08 -0.03 -4.62; Ru -1.53 -0.72 4.30; Ru 4.18 1.96 2.06; Ru -0.51 -4.69 1.99; Ru 0.30 4.62 2.27; Ru 3.76 -2.70 2.30; Si 4.41 2.70 -0.16; Ru -3.95 2.68 2.10; Si 3.36 -3.28 -2.31; Mo 1.09 -4.57 -2.34; Si -1.18 4.57 -2.31; Ru -4.31 -2.00 2.28; Si 2.22 -1.32 -4.59; Mo -3.44 3.24 -2.34; Mo 2.20 1.29 -4.62; Ru 2.76 1.34 4.29; Si -0.05 2.61 -4.59; Mo 4.55 -2.69 -0.11; Si -4.63 2.55 -0.16; Mo -0.06 5.29 -0.10; Si -2.30 -1.32 -4.58; Mo -0.04 -2.63 -4.60; Mo -2.32 1.29 -4.61; Si 0.03 -5.33 -0.17; Mo -4.63 -2.67 -0.10; Ru -0.30 -3.20 4.29; Ru -2.70 1.77 4.29; Ru -3.20 -4.51 2.07; Ru 3.07 4.54 2.23; Ru 3.97 -1.09 4.26; Ru 1.58 3.81 4.34; Ru -1.18 4.03 4.28; Ru 2.38 -3.42 4.35; Ru -3.07 -3.01 4.27; Ru -4.25 -0.47 4.35; Si 3.32 4.56 -2.34; Mo -3.44 -4.58 -2.33; Si 4.45 -0.03 -4.59; Si 2.18 3.90 -4.60; Ru -0.10 -0.01 6.41; Si 2.21 -3.94 -4.60; Si -1.18 -5.89 -2.34; Si -2.33 3.90 -4.60; Si -2.32 -3.94 -4.59; Si -4.58 -0.02 -4.61; Mo 4.44 5.20 -0.16; Mo 5.58 3.24 -2.36; Ru 1.43 2.21 6.38; Ru 2.65 -0.23 6.37; Ru -1.63 -2.34 6.30; Si 4.47 2.60 -4.60; Mo 4.47 -2.63 -4.59; Si -4.54 -5.24 0.02; Ru 1.09 -2.45 6.40; Mo -0.07 5.21 -4.60; Si -0.03 -5.23 -4.59; Ru -1.29 2.46 6.39; Ru -2.82 0.21 6.38; Si -4.56 2.60 -4.60; Si -5.70 -3.29 -2.34; Si 1.08 0.65 -6.87; Mo -1.18 -0.67 -6.86; Mo -4.57 -2.63 -4.60; Ru 4.31 3.56 4.25; Ru -3.90 4.24 4.25; Ru -1.87 -5.47 4.24; Si 1.07 -1.98 -6.86; Si -1.20 1.94 -6.87; Ru 5.69 4.34 2.20; Mo 3.34 -0.67 -6.85; Mo 1.07 3.25 -6.86; Ru -5.93 -4.45 1.98; Si -1.16 -3.27 -6.85; Ru -5.79 -2.79 4.24; Si -3.43 0.64 -6.87; Ru 3.82 -2.69 6.30; Si 3.32 1.94 -6.87; Ru 4.18 2.02 6.39; Si -3.44 -1.98 -6.85; Ru 0.24 4.72 6.39; Ru -0.48 -4.78 6.38; Ru -4.01 2.66 6.39; Ru -4.37 -2.09 6.38; Ru 3.06 6.14 4.26; Ru -4.60 -5.25 4.26; Mo 4.45 5.21 -4.60; Si 3.36 -3.28 -6.86; Si -4.54 -5.24 -4.58; Mo 1.09 -4.59 -6.85; Si -1.18 4.56 -6.86; Ru 3.02 4.54 6.29; Mo -3.45 3.25 -6.85; Ru 4.51 6.72 2.20; Si 5.56 5.85 -2.36; Ru -3.18 -4.58 6.36; Si -5.68 -5.90 -2.31; Ru -4.67 -6.82 2.04; Ru -1.56 -0.80 8.35; Ru 1.21 -0.84 8.58; Ru 0.05 1.65 8.64; Si 3.33 4.56 -6.86; Mo -3.43 -4.59 -6.85; Ru 2.74 1.39 8.48; Ru -0.29 -3.23 8.44; Si -1.18 -5.90 -6.86; Si -0.05 -0.01 -9.13; Ru -2.68 1.71 8.57; Ru 1.64 3.82 8.34; Ru 5.88 5.89 4.26; Ru 2.33 -3.42 8.42; Ru 3.96 -1.18 8.45; Mo 5.59 3.25 -6.86; Ru -3.03 -2.97 8.42; Si 2.23 -1.32 -9.11; Mo 2.20 1.31 -9.12; Mo -0.05 -2.62 -9.10; Ru -4.21 -0.52 8.47; Si -5.67 -3.27 -6.85; Mo -2.31 1.28 -9.12; Si -0.06 2.60 -9.15; Si -2.29 -1.31 -9.16; Ru 5.70 4.31 6.36; Ru -1.23 4.02 8.60; Ru -5.89 -4.36 6.38; Si 4.44 -0.03 -9.07; Ru 4.25 3.63 8.43; Si 2.18 3.90 -9.15; Si 2.23 -3.94 -9.12; Si -2.30 -3.93 -9.13; Si -2.33 3.89 -9.14; Ru -3.96 4.32 8.36; Si -4.57 -0.02 -9.13; Ru -1.93 -5.48 8.54; Ru 4.56 6.73 6.38; Ru -4.70 -6.84 6.36; Mo 4.48 -2.63 -9.10; Si -0.02 -5.23 -9.09; Si 4.46 2.60 -9.13; Mo -0.08 5.22 -9.12; Mo -4.55 -2.62 -9.11; Si -4.56 2.60 -9.12; Si 5.57 5.85 -6.87; Ru -5.76 -2.77 8.49; Si -5.69 -5.90 -6.86; Si 1.04 1.06 10.70; Mo -1.27 -0.14 10.73; Ru 3.12 6.15 8.44; Si 0.98 -1.59 10.80; Si -1.34 2.43 10.61; Ru -4.62 -5.27 8.47; Si -1.34 -2.74 10.58; Mo 3.21 -0.19 10.78; Si -3.54 -1.52 10.61; Si -3.62 1.08 10.68; Si 3.18 2.46 10.62; Mo 4.45 5.19 -9.11; Si 3.26 -2.77 10.57; Mo 0.88 3.78 10.74; Si -4.56 -5.24 -9.12; Mo 0.96 -4.09 10.80; Mo -3.59 3.68 10.74; Si -1.36 5.15 10.69; Ru 5.91 5.81 8.62; Mo -3.58 -4.09 10.76; Si 3.18 4.99 10.57; Si -1.24 -5.38 10.80; Mo 5.45 3.70 10.74; Si -5.86 -2.81 10.89; Si -5.86 -5.41 10.60; Si 5.36 6.44 10.79"}, "run_times": ["relaxations with the learned potential PET-MAD, which propose the guest's sites, 3 runs (81 to 202 atoms): 35 to 470 s each on 16 vCPUs (AMD EPYC, Intel Xeon).", "r²SCAN relaxation, 3 runs (81 atoms): 65 to 347 s each on 8 vCPUs (AMD EPYC, Intel Xeon).", "r²SCAN single point, with a search for lower electronic states, in the DFT code, 4 runs (81 atoms): 231 to 364 s each on 8 vCPUs (AMD EPYC).", "PBEsol stresses of the perfect crystal, for its lattice, in the DFT code (3 atoms): 20 s on 16 vCPUs (AMD EPYC).", "PBEsol single point, with a search for lower electronic states, in the DFT code, 4 runs (81 atoms): 127 to 183 s each on 8 vCPUs (AMD EPYC).", "RPBE stresses of the perfect crystal, for its lattice, in the DFT code (3 atoms): 19 s on 16 vCPUs (AMD EPYC).", "RPBE single point, with a search for lower electronic states, in the DFT code, 4 runs (81 atoms): 148 to 352 s each on 8 vCPUs (AMD EPYC, Intel Xeon).", "r²SCAN relaxation, 11 runs (202 atoms): 279 to 2,051 s each on 16 vCPUs (AMD EPYC, Intel Xeon).", "r²SCAN single point, with a search for lower electronic states, in the DFT code, 2 runs (202 atoms): 53 to 83 s each on one H200.", "r²SCAN single point, with a search for lower electronic states, in the DFT code, 7 runs (202 atoms): 1,170 to 3,354 s each on 16 vCPUs (AMD EPYC, AMD EPYC 9755, Intel Xeon).", "PBEsol single point, with a search for lower electronic states, in the DFT code, 2 runs (202 atoms): 1,084 to 1,100 s each on 16 vCPUs (Intel Xeon).", "PBEsol single point, with a search for lower electronic states, in the DFT code (202 atoms): 27 s on one H200.", "RPBE single point, with a search for lower electronic states, in the DFT code (202 atoms): 688 s on 16 vCPUs (Intel Xeon).", "RPBE single point, with a search for lower electronic states, in the DFT code (202 atoms): 26 s on one H200.", "r²SCAN relaxation (202 atoms): 16 s on one H200.", "r²SCAN relaxation, 2 runs (202 to 432 atoms): 18 to 22 s each on one H100.", "r²SCAN single point, with a search for lower electronic states, in the DFT code, 4 runs (202 to 432 atoms): 69 to 88 s each on one H100.", "PBEsol single point, with a search for lower electronic states, in the DFT code, 4 runs (202 to 432 atoms): 21 to 43 s each on one H100.", "RPBE single point, with a search for lower electronic states, in the DFT code, 4 runs (202 to 432 atoms): 23 to 44 s each on one H100.", "RPBE single point, with a search for lower electronic states, in the DFT code, in which at least one calculation stopped for want of memory: 113 s on 16 vCPUs (AMD EPYC).", "RPBE single point, with a search for lower electronic states, in the DFT code (202 atoms): 1,048 s on 32 vCPUs (Intel Xeon).", "rev-vdW-DF2 stresses of the perfect crystal, for its lattice, in the DFT code (3 atoms): 36 s on 16 vCPUs (Intel Xeon).", "rev-vdW-DF2 single point, with a search for lower electronic states, in the DFT code, 2 runs (81 atoms): 102 to 119 s each on 8 vCPUs (AMD EPYC).", "rev-vdW-DF2 single point, with a search for lower electronic states, in the DFT code, 2 runs (432 atoms): 25 to 34 s each on one H100."]}